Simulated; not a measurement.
{"formula": "CoSbS", "space_group": "Pbca", "property": "point defect", "of": {"defect": "As on S's site"}, "method": {"name": "r²SCAN supercell at one k-point, searched from several starting structures in PBEsol, corrected for its size, and set against HSE06's band edges", "program": "VASP 6.6.1, with our DFT code for the band edges and the permittivity, and pydefect 0.10.1 for the correction", "known_error": "Twenty-four acceptors' levels were 0.26 eV from measured ones on average, and mostly too deep; formation energies were 0.5 eV off for Schottky and Frenkel pairs, nearly all in halides, and a like calculation of neutral oxygen vacancies was 0.8 eV off."}, "notes": ["Charges from +1 to −1 were calculated, in a supercell of 96 atoms whose images lie 11.8 Å apart. There, at one mean-value k-point, away from Γ, VASP relaxed eight defect structures with PBEsol, and then, with r²SCAN, the best at each charge that the defect held. A relaxation stops, often at its first step in the second functional, once it is predicted to gain under 4 meV more in the first or 8 meV in the second, and that gain is counted. One that runs out of steps may have up to 50 meV left. The size correction (after Kumagai and Oba) uses a static permittivity of 25 to 29 by axis.", "This method can miss carriers that trap themselves on low-spin Co in its oxides, so it may miss one on Co here, and a shallow level may in truth be deep.", "Only the nearest neighbours are listed, so longer bonds may be left out. HSE06 may make the gap of a non-magnetic compound of Co far too wide, as it does pyrite's by over 1 eV, so levels may lie nearer one edge or both than is given. The edges' error also passes into the formation energies of charged states, and of those with a shallow or localised carrier."], "caution": "Some of these results are doubtful; see the notes after them.", "values": {"host_band_gap_eV": 1.0, "stable_charges": [0, -1], "transition_levels": [{"charges": "0/-1", "above_valence_band_eV": 0.01, "below_conduction_band_eV": 0.99, "kind": "shallow acceptor"}], "formation_energy_with_fermi_level_at_valence_band_top_eV": {"0": 1.1, "-1": 1.11}, "formation_energy_with_fermi_level_in_mid_gap_eV": 0.61, "growth_for_these_energies": {"favours_the_defect": "most", "chemical_potentials_from_elements_at_0_K_eV": {"As": -0.36, "S": -0.52}, "in_equilibrium_with": ["the phases into which the crystal would decompose, in its place", "elemental Sb", "solid Co₃S₄ from the Materials Project", "solid CoSb₃ from the Materials Project", "solid CoAsS from the Materials Project"]}}, "structure": {"cell": {"a": 5.845, "b": 5.924, "c": 11.669}, "sites": [["Co", "8c", 0.0152, 0.1801, 0.1401], ["Sb", "8c", 0.1297, 0.1916, 0.9305], ["S", "8c", 0.1254, 0.5563, 0.1859]], "relaxed_in": "r²SCAN", "starting_structure": "a calculated one from the Materials Project"}, "ground_state": {"method": "r²SCAN", "program": "our DFT code", "energy_above_hull_meV_per_atom": 50, "magnetic_order": "none"}, "notes_on_the_results": {"notes": ["Aligned by the mean electrostatic potential, HSE06's valence-band top lies 0.30 eV below r²SCAN's, and its conduction-band bottom 0.22 eV above r²SCAN's, whose gap is 0.48 eV with the supercell's settings. These values leave out spin–orbit coupling, which hardly changes the ground state's gap. Unless it is said below, a deep level stays put while those edges move, so its depth changes by that edge's shift.", "The level (0/−1) is shallow: no deeper state of its hole was found by a search that began in PBEsol, and a hydrogen-like model with a calculated band mass of 0.49 free-electron masses binds it by under 0.01 eV.", "At a charge of −1, it has 3 Co at 2.36 to 2.41 Å and 1 Sb at 2.59 Å, where S had 3 Co at 2.29 to 2.38 Å and 1 Sb at 2.51 Å.", "These energies put the crystal 43 meV per atom above its competing phases of other formulas, so it is taken as level with them, which narrows the chemical potentials' range or fixes them.", "The remaining notes are on the crystal's structure and ground state.", "The crystal lies 50 meV per atom above another structure of this formula, a measured one (COD 9004094) in space group Pbca too but with its atoms arranged differently.", "In r²SCAN, a gap as narrow as this crystal's is often half the real one, or less."]}, "run_times": {"this_property": ["Our DFT code, r²SCAN single point (24 atoms, 24 k-points): 30 s on 4 vCPUs (Intel Xeon).", "Our DFT code, HSE06 single point with band energies (24 atoms, 75 k-points, bands at 8 k-points): 9.8 min on 32 vCPUs (Intel Xeon).", "Our DFT code, HSE06 single point (24 atoms, 75 k-points): 4.2 min on 32 vCPUs (Intel Xeon).", "Our DFT code, r²SCAN single point with band energies (24 atoms, 75 k-points, bands at 4 k-points): 44 s on 4 vCPUs (Intel Xeon).", "Our DFT code, r²SCAN DFPT Γ-point phonons, permittivity and Born charges with their ground state (24 atoms, 100 k-points, further k-points of its own for the field's response): 8.1 min on 16 vCPUs (Intel Xeon).", "pydefect, finite-size charge corrections, 7 runs: 2 to 3 s each on 4 vCPUs (AMD EPYC), summing to 15 s.", "Its runs, timed or not, include those on the perfect crystal, and any on an element, but not those behind its hull of competing phases."]}}